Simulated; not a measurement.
{"formula": "CaRh6SiP3", "space_group": "P-6m2", "property": "optical response and colour of a metal", "method": {"name": "r²SCAN", "program": "dft", "known_error": "In our tests on 21 metals, its reflectance near 633 nm missed the measured one by 4 percentage points in the median, but by 19 to 28 in copper, TiN and AuAl₂, and in an earlier test by 38 in VN."}, "notes": ["The spectrum is that of independent particles, without local fields or spin–orbit coupling. The free electrons' damping isn't calculated, but taken as 0.1 eV. The transitions between bands are smeared by 0.1 eV, and their lifetimes, which would smooth peaks and dips, are left out.", "A reflectance is a flat surface's at normal incidence, and the colour is that of its mirror reflection in daylight. They and ε are means over polarisations. The film is free-standing and has that mean ε, and the sunlight is AM1.5G. The sphere is far smaller than the wavelength, and a value for a range is a mean over photon energy.", "The lowest plasmon is taken as the first energy at which ε₁ rises through zero with an ε₂ under 2, or under 5 if that zero is sharp. The strongest peak of energy loss can lie far higher. Over 8 eV ε₁ often grazes zero, so the plasmon can be many eV wide, and another zero could have counted. Its energy hasn't been tested against measurement."], "structure": {"cell": {"a": 7.004, "c": 3.662}, "sites": [["Ca", "1a", 0, 0, 0], ["Rh", "3j", 0.5358, 0.4642, 0], ["Rh", "3k", 0.198, 0.802, 0.5], ["Si", "1c", "1/3", "2/3", 0], ["P", "3k", 0.8107, 0.1893, 0.5]], "relaxed_in": "r²SCAN", "starting_structure": "a guess, made by putting other elements into another crystal's structure, and relaxing or resizing it with learned potentials"}, "values": {"unscreened_plasma_energy_of_free_electrons_eV": 3.07, "least_unscreened_plasma_energy_over_polarisations_eV": 2.88, "polarisation_of_plasmon_and_onset": "none, as they are those of the mean ε", "lowest_plasmon_eV": 20.03, "interband_onset_eV": null, "reflectance_percent": {"450 nm": 52, "550 nm": 49, "633 nm": 52, "650 nm": 52}, "permittivity_at_633_nm": {"ε1": 5.7, "ε2": 22}, "interband_ε2": {"0.5 eV": 46, "0.75 eV": 36, "1 eV": 26, "1.25 eV": 21, "1.5 eV": 20, "2 eV": 22, "3 eV": 16, "5 eV": 8.8}, "colour_CIELAB": {"L*": 76, "a*": 2, "b*": -2, "C*": 3}, "sunlight_absorbed_by_an_opaque_piece_percent": 47, "daylight_through_a_10_nm_film_percent": 22, "width_of_hyperbolic_range_eV": 0.0, "absorption_of_a_small_sphere_in_water_um2_per_um3": {"400 to 700 nm": 12, "700 to 1350 nm": 5.2}, "mean_interband_ε2_from_800_to_2500_nm": 29}, "ground_state": {"method": "r²SCAN", "program": "dft", "energy_above_hull_meV_per_atom": 1, "magnetic_order": "none"}, "notes_on_the_results": {"notes": ["The free electrons' plasma energy is 3.07 eV (3.2 across c and 2.9 along c). The mean ε₁ first rises through zero at 0.94 eV, but with an ε₂ of 29 that is too damped to count as a plasmon. The lowest zero that is sharp, or has little loss, is the plasmon at 20.03 eV.", "The mean ε₂ of the transitions between bands is already over 1 at 0.3 eV, the lowest energy that is looked at, so no onset is given. A clear window, in which it stays under 1 just above the plasmon, is looked for only where the plasmon lies under 5 eV.", "At 633 nm, depending on the polarisation, it reflects 54% across c and 49% along c, a contrast of 4 points by the unrounded values.", "The absorption of a small sphere of it in water has no strong, clear peak between 0.5 and 5 eV, but rises to 52 μm² per μm³ by 5 eV. The sphere's plasmon needs ε₁ near −3.5 and a small ε₂.", "From 3.21 eV to 4.19 eV, ε₁ is negative for one polarisation and positive for another, and that is the widest of several such stretches. But to count as hyperbolic it has to be larger in size than ε₂ in both, and no such range is 0.05 eV wide. Within that stretch it comes nearest at 3.53 eV, where ε is −2.4 + 11i across c and 2.3 + 11i along c."]}, "run_times": {"this_property": ["r²SCAN single point with independent-particle optics (11 atoms, 432 k-points, 152 bands, k·p interpolation between the k-points): 97 s on 4 vCPUs (AMD EPYC)."]}}